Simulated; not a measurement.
{"formula": "CuBr", "space_group": "F-43m", "property": "orbital make-up of the electronic states", "method": {"name": "r²SCAN, with Löwdin's projections of the states", "program": "our DFT code", "known_error": "In our tests on 61 crystals, our DFT code and VASP agreed within 0.05 eV on a centre and 1 point on a share nine times in ten, but another choice of orbitals often changes a share by 10 to 60% of itself, and typically moves a centre by 0.1 eV, or by 0.3 for an early metal's d and 0.7 for a metal's p."}, "notes": ["Our DFT code projects the states on free atoms' orbitals, made orthogonal by Löwdin's method, and our own script averages over energy, so counts and shares are approximate.", "A shell's centre is the mean energy of the middle 80% of its filled states, over all its element's atoms, and its marks are the means around their 10% and 90% points. Its count includes its share of the bonds, so a formally empty shell has one too.", "Energies are from the valence-band top, and states are counted down to −12 eV, or −17 for Br 4p. A shell may have gaps between its marks, so its centre is a mean and needn't be a level. Weight in a distant band can pull a mark far out, and the centre too.", "The shares of the highest filled and the lowest empty state are means over any states that are degenerate with them. Those within 0.3 eV can differ, since a flatter band nearby can outweigh that state.", "These states are calculated without spin–orbit coupling, which would split Br 4p.", "The remaining notes are on the crystal's structure and ground state.", "Another structure of this formula, one from Alexandria in space group I4/m, lies 42 meV per atom below the crystal.", "A real form can lie above another if it is made at high pressure or temperature. DFT can also misrank two forms, as r²SCAN puts rutile above anatase, and hcp Co above bcc.", "r²SCAN binds monovalent Cu in halides too weakly against divalent Cu and the metal, by 0.3 to 0.5 eV for each Cu atom in our tests against measurement. So it makes the real CuCl, CuBr and CuI unstable, and halides with less Cu too stable.", "r²SCAN puts Cu's and Ag's filled d levels too high, so such a compound's gap is typically 1 to 2 eV too narrow, and can close."], "caution": "Some of these results are doubtful; see the notes after them.", "structure": {"cell": {"a": 5.655}, "sites": [["Cu", "4a", 0, 0, 0], ["Br", "4c", 0.25, 0.25, 0.25]], "relaxed_in": "r²SCAN", "starting_structure": "a measured one from the Crystallography Open Database"}, "values": {"filled_shells": {"Cu 3d": {"electrons_per_atom": 9.9, "centre_eV": -1.38, "lower_mark_eV": -2.8, "upper_mark_eV": -0.7}, "Br 4p": {"electrons_per_atom": 5.5, "centre_eV": -4.91, "lower_mark_eV": -6.1, "upper_mark_eV": -2.0}}, "shares_within_0.3_eV_of_the_valence_band_top_percent": {"Cu 3d": 70, "Br 4p": 29, "the rest": 1}, "shares_within_0.3_eV_of_the_conduction_band_bottom_percent": {"Br 4p": 6, "Cu 3d": 2, "the rest": 92}, "shares_of_the_highest_filled_state_percent": {"Cu 3d": 67, "Br 4p": 32}, "shares_of_the_lowest_empty_state_percent": {"the rest": 100}}, "ground_state": {"method": "r²SCAN", "program": "our DFT code", "energy_above_hull_meV_per_atom": 48, "magnetic_order": "none"}, "notes_on_the_results": {"notes": ["The rest of the states lies in shells that aren't named, such as most elements' outer s, or in no orbital, as between the atoms. At the conduction-band bottom it is so large that the named shells are a poor description. Most metals' empty p shells aren't projected on, so their neighbours' counts and shares take in part of that weight."]}, "run_times": {"this_property": ["Our DFT code, r²SCAN single point with density of states (2 atoms, 9×9×9 k-mesh, 17×17×17 k-mesh for the density of states): 5 s on 4 vCPUs (AMD EPYC)."]}}